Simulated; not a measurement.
{"formula": "Mg2InAlF8", "space_group": "C2/m", "property": "effective masses", "method": {"name": "r²SCAN without spin–orbit coupling or phonons, as the bare bands' conductivity masses, averaged over each edge's carriers at 300 K", "program": "The DFT code and BoltzTraP2 26.3.1", "known_error": "In our tests against HSE06 with spin–orbit coupling, r²SCAN's mean masses were 8% off for the electrons of 12 semiconductors and 13% off for the holes of nine, which were mostly too light."}, "notes": ["A carrier's mass is the harmonic mean over directions.", "The distance to the next band is the least at one k-point, among the states within 0.1 eV of the edge.", "Spin–orbit coupling on its heavy atoms can change the masses markedly.", "Coordinates of k are in the reciprocal axes of the conventional cell.", "The remaining notes are on the crystal's structure and ground state.", "The gap of a halide in r²SCAN is typically 25 to 35% too narrow, by our tests."], "values": {"electron_mass_mₑ": 1.0, "electron_masses_by_direction_mₑ": {"along b": 0.64, "at 10° from a": 1.0, "at 10° from the normal to the ab plane": 2.1}, "electron_density_of_states_mass_mₑ": 1.7, "effective_density_of_conduction_states_at_300_K_per_cm3": 5.5e+19, "conduction_bottom_at": "zone-boundary point k = (0.5, 0.5, 0)", "distance_to_the_next_conduction_band_eV": 1.09, "hole_mass_mₑ": 1.9, "hole_masses_by_direction_mₑ": {"at 13° from [10−1]": 1.4, "along b": 2.0, "at 7° from [101]": 3.0}, "hole_density_of_states_mass_mₑ": 3.8, "effective_density_of_valence_states_at_300_K_per_cm3": 1.9e+20, "valence_top_at": "zone-boundary point k = (0.5, 0.5, −0.5)", "distance_to_the_next_valence_band_eV": 2.9}, "structure": {"cell": {"a": 7.945, "b": 6.017, "c": 7.184, "beta": 107.89}, "sites": [["Mg", "4i", 0.4496, 0, 0.7713], ["In", "2a", 0, 0, 0], ["Al", "2c", 0, 0, 0.5], ["F", "4i", 0.2336, 0, 0.5572], ["F", "4i", 0.3432, 0, 0.9851], ["F", "8j", 0.017, 0.2181, 0.6835]], "relaxed_in": "r²SCAN", "starting_structure": "a calculated one from the Alexandria database"}, "ground_state": {"method": "r²SCAN", "program": "dft", "energy_above_hull_meV_per_atom": 121, "magnetic_order": "none"}, "run_times": {"this_property": ["r²SCAN single point with band energies, 5 runs (12 atoms, 75 k-points): from 5 s to 9 s (both of those: bands at 320 k-points) on 16 vCPUs (AMD EPYC), summing to 38 s.", "BoltzTraP2, band interpolation and Boltzmann transport (12 atoms, 2 bands, 632 irreducible k-points): 6 s on 4 vCPUs (AMD EPYC).", "Together these used 11 vCPU-minutes."]}}